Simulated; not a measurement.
{"formula": "RbTiSbO4", "space_group": "P2_1/m", "property": "Mössbauer parameters", "of": {"nucleus": "121Sb"}, "method": {"name": "r²SCAN", "program": "dft", "known_error": "In our tests its isomer shifts missed 16 measured ones by 0.5 mm/s on average, and its quadrupole couplings missed 83 measured ones of various elements, three of them Sb's, by 10% in the median."}, "notes": ["The parameters are for atoms at rest. Velocities are for the γ ray of 37.13 keV. The coupling is eQVzz, for the ground level's tabulated quadrupole moment Q of −543 mb (Stone, IAEA, INDC(NDS)-0833, 2021).", "The isomer shift is against InSb, from the density at the nucleus by a straight line that is fitted to the measured shifts of 16 sites. In our tests that line put InSb itself at +0.47 mm/s, and not at zero. How well it ranks similar crystals hasn't been tested.", "Spin–orbit coupling is left out, which can move the gradients at and beside Sb. In our tests it moved some heavy elements' by next to nothing, and Bi's in Bi₂Se₃ by over half.", "The remaining notes are on the crystal's structure and ground state.", "In a wide-gap oxide of Ti, V, Nb, Ta, Mo or W, the gap in r²SCAN is typically 0 to 15% below the measured edge of absorption, by our tests."], "structure": {"cell": {"a": 6.728, "b": 5.995, "c": 7.174, "beta": 113.2}, "sites": [["Rb", "2e", 0.18, 0.25, 0.4716], ["Ti", "2e", 0.5849, 0.25, 0.2733], ["Sb", "2e", 0.7862, 0.25, 0.857], ["O", "2e", 0.7527, 0.25, 0.1299], ["O", "2e", 0.774, 0.25, 0.5287], ["O", "4f", 0.4215, 0.5046, 0.2397]], "relaxed_in": "r²SCAN", "starting_structure": "a calculated one from the Alexandria database"}, "values": {"sites": {"Sb": {"isomer_shift_mm_per_s": -2.41, "quadrupole_coupling_mm_per_s": 14.65, "Vzz_1e21_V_per_m2": -33.4, "asymmetry": 0.15, "Vzz_axis": "at 50° to its shortest bond (to O)"}}}, "ground_state": {"method": "r²SCAN", "program": "dft", "energy_above_hull_meV_per_atom": 50, "magnetic_order": "none"}, "notes_on_the_results": {"notes": ["By Löwdin's projections, Sb's valence shell holds 1.62 s and 1.94 p electrons, of which the p orbital along the axis of Vzz holds 0.87 electrons, and the two across it 0.53 each on average. These counts move charge from anions to cations, so they compare only between sites with like neighbours, and to about 0.03 electron. In our tests such counts followed large changes of a gradient, but not always those of about 10%. In a few test crystals an s electron was worth about −19 mm/s of shift, and a p electron +1."]}, "run_times": {"this_property": ["r²SCAN single point with electric field gradients (14 atoms, 150 k-points): 21 s on 4 vCPUs (Intel Xeon).", "r²SCAN single point (14 atoms, 150 k-points): 39 s on 4 vCPUs (Intel Xeon).", "Together these used 4.0 vCPU-minutes."]}}